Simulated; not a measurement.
{"formula": "CdS", "space_group": "F-43m", "property": "sound speeds, the Debye temperature, and rough estimates of the thermal conductivity", "method": {"name": "Christoffel's equation for sound, starting from the crystal as relaxed in vdW-DF-cx", "program": "VASP 6.6.1", "run_in": "vdW-DF-cx", "by_quantity": ["Debye temperature, longitudinal speed of sound, transverse speed of sound: vdW-DF-cx, from the elastic constants"], "in_general": "The elastic constants, from strained cells in the ground state's own method, give the speeds and the Debye temperature. Cahill's model gives the conductivity of a glass, and Slack's formula a rough one for the crystal, with no scattering calculated and the anharmonicity guessed from Poisson's ratio. In our test on 51 measured crystals, with r²SCAN's elastic constants, Slack's was typically off by a factor of 2.6, either way. The ground state's own program gives the stresses. Our own scripts fit the elastic constants to them, and apply the published formulas."}, "structure": {"cell": {"a": 5.843}, "sites": [["Cd", "4a", 0, 0, 0], ["S", "4c", 0.25, 0.25, 0.25]], "relaxed_in": "vdW-DF-cx", "starting_structure": "a measured one from the Crystallography Open Database"}, "values": {"longitudinal_sound_speed_of_a_polycrystal_in_km/s": 4.1, "shear_sound_speed_of_a_polycrystal_in_km/s": 1.81, "Debye_mean_of_the_sound_speeds_in_km/s": 2.01, "highest_sound_speed_in_any_direction_in_km/s": 4.36, "lowest_sound_speed_in_any_direction_in_km/s": 1.32, "acoustic_impedance_of_a_polycrystal_in_MRayl": 19.7, "Debye_temperature_from_the_elastic_constants_in_K": 205, "least_lattice_thermal_conductivity_at_300_K_by_Cahill's_model_in_W/(m_K)": 0.48, "lattice_thermal_conductivity_at_300_K_by_Slack's_formula_in_W/(m_K)": 1.9}, "notes_on_the_results": {"notes": ["Sound, from the elastic constants by VASP's vdW-DF-cx: in a polycrystal 4.10 km/s lengthwise and 1.81 in shear, from a bulk modulus of 59.9 GPa, a shear modulus of 15.7 GPa and a density of 4.81 g/cm³. Its acoustic impedance is 19.7 MRayl.", "The three waves' speeds in km/s are 3.85, 2.22 and 2.22 along a. Over all directions they range from 1.32 to 4.36.", "Debye temperature: 205 K, from a mean speed of 2.01 km/s, which is over the single crystal's directions and weights the slowest waves most.", "Cahill's model gives 0.48 W/(m K) at 300 K for the conductivity that its lattice would have as a glass, which is roughly the least that it could have.", "Slack's formula gives 1.9 W/(m K) at 300 K, for 2 atoms in the primitive cell and a Grüneisen parameter of 2.40, which is only guessed from Poisson's ratio, 0.38. No scattering of phonons was calculated."]}, "run_times": {"this_calculation": ["The learned potential PET-OMat, finite-difference Hessian to precondition DFT's relaxation, 2 runs (2 atoms): 9 s each on 4 vCPUs (AMD EPYC).", "VASP, vdW-DF-cx relaxation in a fixed cell for the elastic constants, 2 runs (2 atoms, 7×7×7 k-mesh, 3 steps): 34 to 49 s each on 16 vCPUs.", "Together these used 23 vCPU-minutes."]}}